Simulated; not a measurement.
{"formula": "Fe6Zn2C", "space_group": "P4/mmm", "property": "magnetocrystalline anisotropy and orbital moments", "method": {"name": "r²SCAN with spin–orbit coupling, in the projected form, by second variation, summed by tetrahedra, without the spins' canting", "program": "dft", "known_error": "On 20 ferromagnetic metals in our tests, given their measured structures and orders, it had the measured easy direction for 16 and the anisotropy constant within a factor of two for 10, but another order can reverse its sign. r²SCAN has no unique form for spins that can tilt. On 60 random magnets with small cells, in the DFT code but with smearing, older PAW data and coarser k-meshes, the spin–orbit part in its multicollinear form, which we trust less, differed from the projected form's by a median of 21%, and had the other sign for 6."}, "notes": ["The anisotropy field is 2K/M, the magnetic hardness is √(K/μ₀M²), and the bound on the energy product is for a coercivity as large as that field.", "The anisotropy is for 0 K, and includes the dipolar energy. We haven't tested the orbital moments against measurements.", "An element's sites are numbered as they come in the structure.", "The remaining notes are on the crystal's structure and ground state.", "r²SCAN puts the magnetic metals Cr, Fe and Co too low in energy beside many of their compounds, so one that has been made can seem unstable, most of all where that element is among its competing phases.", "r²SCAN can give a metal moments that are too large, or that the real one lacks, and can choose the wrong order."], "values": {"anisotropy_constant_MJ_per_m3": 1.16, "anisotropy_energy_meV_per_magnetic_atom": 0.12, "easy_axis": "c", "direction_is_clear_of_the_k_point_error": true, "anisotropy_field_T": 1.8, "magnetic_hardness_parameter": 0.73, "bound_on_the_energy_product_kJ_per_m3": 547, "spin_magnetisation_T": 1.66, "orbital_moments_μB": {"spins along c": {"Fe1": 0.066, "Fe2": 0.07, "Fe3": 0.056, "Zn": -0.002}, "spins along a": {"Fe1": 0.049, "Fe2": 0.063, "Fe3": 0.058, "Zn": -0.002}}}, "structure": {"cell": {"a": 3.878, "c": 6.86}, "sites": [["Fe", "2e", 0, 0.5, 0.5], ["Fe", "2f", 0, 0.5, 0], ["Fe", "2g", 0, 0, 0.2787], ["Zn", "2h", 0.5, 0.5, 0.2532], ["C", "1a", 0, 0, 0]], "relaxed_in": "r²SCAN", "starting_structure": "a calculated one, made by putting other elements into a structure from the Materials Project or the Crystallography Open Database and relaxing it with the learned potential PET-OMat"}, "ground_state": {"method": "r²SCAN", "program": "dft", "energy_above_hull_meV_per_atom": 87, "magnetic_order": "ferromagnetic"}, "notes_on_the_results": {"notes": ["Spin–orbit coupling is added to the collinear state by second variation. In r²SCAN the spin moments within atomic spheres are Fe1 2.84, Fe2 2.30, Fe3 2.38, Zn −0.11, C −0.18 μB.", "The easy axis is c. Spins at right angles to it, along a, cost 0.125 meV per magnetic atom more, so K = 1.16 MJ/m³, to within about 0.03 from the k-points and how they are summed.", "In meV per magnetic atom, the energy along a less that along c is made of +0.121 from spin–orbit coupling in second variation with smearing, +0.005 from removing the smearing and −0.001 from the dipolar fields between the atoms (without a sample's shape). Half the change in each element's spin–orbit energy is Fe +0.120, Zn −0.001, C +0.000. That splits what two elements cause together equally between them, and would add up to the first part if second order were exact.", "Orbital moments are means over a site's atoms, projected on orthogonalised (Löwdin) atomic orbitals, in second variation, and positive where parallel to the atom's spin.", "The dipolar part is summed over the spin density of the run without spin–orbit coupling. It leaves out each atom's field on itself, taking an atom to be all the points that lie nearest to it.", "In its projected form, r²SCAN sees the spin density only along the direction that is being tested, so a tilt of the spins away from that direction has no exchange field. Symmetry lets the spins cant when they lie along some of these directions. The projected form leaves out the energy of that canting, which can exceed the whole anisotropy, and reverse its sign.", "The finest k-mesh has 3,456 points. The directions' energies are summed on it by tetrahedra, which have no smearing but converge more slowly with the k-mesh. The density, the spin and orbital moments and the elements' shares have a Gaussian smearing of 0.1 eV. The PAW data and the cutoff, of 561 eV, are the defaults of the DFT code."]}, "run_times": {"this_property": ["r²SCAN single point (9 atoms, 432 k-points, spin-polarised): 24 s on 4 vCPUs (Intel Xeon).", "NumPy and SciPy, dipolar sum over the spin density: 6 s on 4 vCPUs (Intel Xeon).", "r²SCAN single point with force-theorem magnetic anisotropy, continued from the converged state (9 atoms, 432 k-points, 3,456-point k-mesh for the non-self-consistent bands, spin-polarised): 3.7 min on 4 vCPUs (Intel Xeon).", "Together these used 17 vCPU-minutes."]}}